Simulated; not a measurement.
{"formula": "CsBa2Ta3O10", "space_group": "P4/mmm", "property": "electric field gradients and quadrupole couplings", "method": {"name": "r²SCAN", "program": "dft", "known_error": "In our tests on 74 crystals, 83 quadrupole couplings of various elements lay typically 10% from the measured ones, and within 25% four times in five, though small ones can be far off."}, "notes": ["The gradients are for atoms at rest. Vzz is the tensor's principal value of largest size. A coupling is the size of eQVzz/h, for the isotope's tabulated quadrupole moment Q (Stone, IAEA, INDC(NDS)-0833, 2021). A site's number counts its element's sites in the structure's order.", "Spin–orbit coupling is left out, which can move the gradients at and beside Ta. In our tests it moved some heavy elements' by next to nothing, and Bi's in Bi₂Se₃ by over half.", "The remaining notes are on the crystal's structure and ground state.", "The gap in r²SCAN is typically 20 to 30% too narrow, by our tests."], "caution": "Some of these results are doubtful; see the notes after them.", "values": {"sites": {"Cs": {"Vzz_1e21_V_per_m2": 2.37, "asymmetry": 0.0, "isotope": "133Cs", "quadrupole_coupling_size_MHz": 0.196, "highest_NQR_line_MHz": 0.042}, "Ba": {"Vzz_1e21_V_per_m2": 2.85, "asymmetry": 0.0, "isotope": "137Ba", "quadrupole_coupling_size_MHz": 16.3, "highest_NQR_line_MHz": 8.15}, "Ta1": {"Vzz_1e21_V_per_m2": -15.6, "asymmetry": 0.0, "isotope": "181Ta", "quadrupole_coupling_size_MHz": 1199, "highest_NQR_line_MHz": 257}, "Ta2": {"Vzz_1e21_V_per_m2": 14.7, "asymmetry": 0.0, "isotope": "181Ta", "quadrupole_coupling_size_MHz": 1128, "highest_NQR_line_MHz": 242}, "O1": {"Vzz_1e21_V_per_m2": -1.67, "asymmetry": 0.89, "Vzz_axis": "along c", "isotope": "17O", "quadrupole_coupling_size_MHz": 1.04, "highest_NQR_line_MHz": 0.279}, "O2": {"Vzz_1e21_V_per_m2": -2.52, "asymmetry": 0.0, "Vzz_axis": "along c (towards a neighbouring Ta)", "isotope": "17O", "quadrupole_coupling_size_MHz": 1.56, "highest_NQR_line_MHz": 0.467}, "O3": {"Vzz_1e21_V_per_m2": 0.78, "asymmetry": 0.0, "Vzz_axis": "along c (towards a neighbouring Ta)", "isotope": "17O", "quadrupole_coupling_size_MHz": 0.484, "highest_NQR_line_MHz": 0.145}, "O4": {"Vzz_1e21_V_per_m2": 4.01, "asymmetry": 0.19, "Vzz_axis": "at right angles to c (towards a neighbouring Ta)", "isotope": "17O", "quadrupole_coupling_size_MHz": 2.48, "highest_NQR_line_MHz": 0.739}}}, "structure": {"cell": {"a": 3.963, "c": 15.901}, "sites": [["Cs", "1a", 0, 0, 0], ["Ba", "2g", 0, 0, 0.3566], ["Ta", "1d", 0.5, 0.5, 0.5], ["Ta", "2h", 0.5, 0.5, 0.2109], ["O", "2e", 0, 0.5, 0.5], ["O", "2h", 0.5, 0.5, 0.1001], ["O", "2h", 0.5, 0.5, 0.376], ["O", "4i", 0, 0.5, 0.2357]], "relaxed_in": "r²SCAN", "starting_structure": "a calculated one, made by putting other elements into a structure from the Materials Project or the Crystallography Open Database and relaxing it with the learned potential PET-OMat"}, "ground_state": {"method": "r²SCAN", "program": "dft", "energy_above_hull_meV_per_atom": 0, "magnetic_order": "none"}, "notes_on_the_results": {"notes": ["By Löwdin's projections, O1's p orbital along the axis of Vzz holds 1.68 electrons, and the two across it 1.64 each on average; O2's p orbital along the axis of Vzz holds 1.59 electrons, and the two across it 1.58 each on average; O4's p orbital along the axis of Vzz holds 1.60 electrons, and the two across it 1.69 each on average. These counts move charge from anions to cations, so they compare only between sites with like neighbours, and to about 0.03 electron. In our tests an imbalance of under 0.2 electron followed the gradient poorly.", "Where the asymmetry is near 1, Vzz's sign and axis say little."]}, "run_times": {"this_property": ["r²SCAN single point with electric field gradients (16 atoms, 196 k-points): 26 s on 4 vCPUs (Intel Xeon).", "r²SCAN single point (16 atoms, 196 k-points): 34 s on 4 vCPUs (Intel Xeon).", "Together these used 4.0 vCPU-minutes."]}}